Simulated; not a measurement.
{"formula": "La2PdCu4Ga3", "space_group": "P-4m2", "property": "orbital make-up of the electronic states", "method": {"name": "r²SCAN, with Löwdin's projections of the states", "program": "our DFT code", "known_error": "In our tests on 61 crystals, our DFT code and VASP agreed within 0.05 eV on a centre and 1 point on a share nine times in ten, but another choice of orbitals often changes a share by 10 to 60% of itself, and typically moves a centre by 0.1 eV, or by 0.3 for an early metal's d and 0.7 for a metal's p."}, "notes": ["Our DFT code projects the states on free atoms' orbitals, made orthogonal by Löwdin's method, and our own script averages over energy, so counts and shares are approximate.", "A shell's centre is the mean energy of the middle 80% of its filled states, over all its element's atoms, and its marks are the means around their 10% and 90% points. Its count includes its share of the bonds, so a formally empty shell has one too.", "Energies are from the Fermi level, and states are counted down to −12 eV, or −17 for La 5d, Ga 4s and Ga 4p. A shell may have gaps between its marks, so its centre is a mean and needn't be a level. Weight in a distant band can pull a mark far out, and the centre too.", "Densities of states are of both spins, and are converged to about 5%, except beside narrow peaks and in dips. Those at the Fermi level are averaged over about 0.1 eV, so beside a steep edge they take in its tail.", "The rest of the states lies in shells that aren't named, such as most elements' outer s, or in no orbital, as between the atoms. Most metals' empty p shells aren't projected on, so their neighbours' counts and shares take in part of that weight.", "The d shell of La is wide enough to take in part of the neighbours' states, so its weight in the filled states and at the Fermi level can be too high.", "The f shell of La is empty in the free atom, so its count is mixed in from other states, and its weight in the filled states and at the Fermi level depends much on the projection."], "values": {"filled_shells": {"La 5d": {"electrons_per_atom": 2.1, "centre_eV": -2.41, "lower_mark_eV": -6.4, "upper_mark_eV": -0.2}, "La 4f": {"electrons_per_atom": 0.2, "centre_eV": -1.77, "lower_mark_eV": -4.4, "upper_mark_eV": -0.2}, "Pd 4d": {"electrons_per_atom": 9.3, "centre_eV": -3.03, "lower_mark_eV": -4.3, "upper_mark_eV": -1.5}, "Cu 3d": {"electrons_per_atom": 9.7, "centre_eV": -3.18, "lower_mark_eV": -4.0, "upper_mark_eV": -2.2}, "Ga 4s": {"electrons_per_atom": 1.3, "centre_eV": -6.4, "lower_mark_eV": -8.1, "upper_mark_eV": -1.7}, "Ga 4p": {"electrons_per_atom": 2.5, "centre_eV": -2.4, "lower_mark_eV": -5.0, "upper_mark_eV": -0.3}}, "states_at_the_fermi_level_per_eV_per_atom": 0.59, "mean_states_per_eV_per_atom_in_ranges_from_the_fermi_level": {"−1.5 to 0 eV": 0.54, "−0.3 to 0 eV": 0.6, "0 to 0.3 eV": 0.56, "0 to 1.5 eV": 0.47}, "shares_at_the_fermi_level_percent": {"Ga 4p": 39, "La 5d": 30, "Cu 3d": 10, "Pd 4d": 5, "La 4f": 4, "Ga 4s": 3, "the rest": 10}, "states_at_the_fermi_level_per_eV_per_atom_of_its_element": {"La 5d": 0.9, "La 4f": 0.11, "Pd 4d": 0.27, "Cu 3d": 0.15, "Ga 4s": 0.055, "Ga 4p": 0.77}}, "structure": {"cell": {"a": 4.287, "c": 9.968}, "sites": [["La", "2g", 0, 0.5, 0.248], ["Pd", "1a", 0, 0, 0], ["Cu", "1c", 0.5, 0.5, 0.5], ["Cu", "1d", 0, 0, 0.5], ["Cu", "2g", 0, 0.5, 0.8649], ["Ga", "1b", 0.5, 0.5, 0], ["Ga", "2g", 0, 0.5, 0.6198]], "relaxed_in": "r²SCAN", "starting_structure": "a calculated one from the Alexandria database"}, "ground_state": {"method": "r²SCAN", "program": "our DFT code", "energy_above_hull_meV_per_atom": 59, "magnetic_order": "none"}, "notes_on_the_results": {"notes": ["Within 1.5 eV of the Fermi level the density of states, per eV and atom and averaged over about 0.1 eV, is highest (0.62) at the lower end of that range. Within 1.5 eV of the Fermi level it is lowest (0.37) at +0.60 eV."]}, "run_times": {"this_property": ["Our DFT code, r²SCAN single point with density of states (10 atoms, 256 k-points, 1,575-point k-mesh for the density of states): 39 s on 16 vCPUs (Intel Xeon)."]}}